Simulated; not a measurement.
{"property": "segregation of a dopant, solute or vacancy to a planar fault", "host": "Pt", "host_structure": "fcc", "fault": "coherent twin boundary on (1 1 1)", "guest": "Hf on a site of Pt", "series": ["Guests on sites of Pt at the coherent twin boundary on (1 1 1) in fcc Pt"], "definition": "A segregation energy is that of the cell with the guest at a site, less that with it at the reference, 9.1 Å from the fault's middle. A negative one means that the fault binds the guest.", "method": "r²SCAN, with plane waves and PAW, in a fixed periodic cell of 192 sites, in which the faults lie 18 Å apart and the guest 9.7 Å from its images. The learned potential PET-MAD, which knows no charge, relaxed 15 starts, with the guest or its neighbours pushed off each site. r²SCAN relaxed every atom, from each ideal site, keeping each start's symmetry. The plane waves faded out smoothly about a cutoff of 570 eV, with Gaussian smearing of 0.2 eV, and energies are taken to zero width. It was relaxed on 4×4×1 k-points, and its energy is on 7×7×2. The DFT code's search for lower electronic states ran on each final structure, on the coarser mesh, and included magnetic ones. PBEsol and RPBE repeated the main sites as single points on r²SCAN's structures, at 330 and 330 eV. The structures were scaled by 0.994 for PBEsol and 1.013 for RPBE, which brings the pure host to that functional's own volume. There is no spin–orbit coupling, and no vibration or temperature. Neighbours are listed out to 3.40 Å, or to 1.22 times the nearest one's distance if that is more.", "known_errors": "No segregation energy has been checked directly. The changes that they imply in an intrinsic fault's energy missed their check against four measured alloys of Cu and Ag, with 5 to 10% of solute: all fell, as measured, but the median error was 75% (8 mJ/m²), and the three of Cu fell too far. Wider or longer cells, or denser k-meshes, moved the energies of ten substitutional solutes in nonmagnetic elemental metals by 0.005 eV (5%) on average, and at most by 0.02. Larger cells weren't tried in compounds. A search with three times the starts and no symmetry changed one of 13 cases drawn at random, none of them an interstitial, by over 0.01 eV. That was Ni in TiN, by 0.06, which can leave its site in several directions. A metal's expansion is an estimate, corrected by the finer mesh's stress and a guessed stiffness, and can differ by 0.05 Å from its relaxed structure's.", "segregation_energy_on_the_site_nearest_the_fault's_middle_eV": {"r2SCAN": -0.033, "PBEsol": -0.041, "RPBE": -0.033}, "agreement": "The methods agree on the sign. They span 0.008, or 22% of their mean size.", "lowest_site_near_the_fault": {"height_ang": -2.3, "segregation_energy_eV": {"r2SCAN": -0.093, "PBEsol": -0.099, "RPBE": -0.087}}, "sites": [{"height_ang": 0.0, "segregation_energy_eV": {"r2SCAN": -0.033, "PBEsol": -0.041, "RPBE": -0.033}, "r2SCAN": {"without_the_guest": {"stacking": "hexagonal", "neighbours_ang": "6 Pt at 2.787, 6 Pt at 2.808", "bader_charge_e": -0.01}, "neighbours_ang": "12 Pt at 2.781", "move_off_the_site_ang": 0.0, "bader_charge_e": 2.0, "segregation_on_the_coarser_mesh_eV": -0.032}}, {"height_ang": -2.3, "segregation_energy_eV": {"r2SCAN": -0.093, "PBEsol": -0.099, "RPBE": -0.087}, "r2SCAN": {"without_the_guest": {"stacking": "cubic", "neighbours_ang": "9 Pt at 2.786, 3 Pt at 2.808", "bader_charge_e": 0.0}, "neighbours_ang": "6 Pt at 2.774, 3 Pt at 2.782, 3 Pt at 2.799", "move_off_the_site_ang": 0.05, "bader_charge_e": 2.0, "segregation_on_the_coarser_mesh_eV": -0.086}}, {"height_ang": -4.57, "segregation_energy_eV": {"r2SCAN": -0.041}, "r2SCAN": {"without_the_guest": {"stacking": "cubic", "neighbours_ang": "12 Pt at 2.786", "bader_charge_e": 0.0}, "neighbours_ang": "3 Pt at 2.769, 6 Pt at 2.774, 3 Pt at 2.779", "move_off_the_site_ang": 0.01, "bader_charge_e": 2.0, "segregation_on_the_coarser_mesh_eV": -0.047}}, {"height_ang": -6.85, "segregation_energy_eV": {"r2SCAN": -0.011}, "r2SCAN": {"without_the_guest": {"stacking": "cubic", "neighbours_ang": "12 Pt at 2.787", "bader_charge_e": 0.0}, "neighbours_ang": "12 Pt at 2.774", "move_off_the_site_ang": 0.0, "bader_charge_e": 2.0, "segregation_on_the_coarser_mesh_eV": -0.008}}, {"height_ang": -9.12, "role": "the reference", "stands_at_eV": 0.0, "r2SCAN": {"without_the_guest": {"stacking": "cubic", "neighbours_ang": "12 Pt at 2.787", "bader_charge_e": 0.0}, "neighbours_ang": "12 Pt at 2.774", "move_off_the_site_ang": 0.0, "bader_charge_e": 2.0}}], "change_in_the_fault's_energy_for_each_percent_of_those_sites_mJ_per_m2": {"about": "It's an estimate for dilute guests spread at random, with no segregation. One part sums the energies on the 5 atomic planes of Pt nearest the fault, and is uncertain by about 1.3, from the reference alone. The other is from the fault's own stress, as each per cent changes the lattice by +0.076%, taken as alike along all axes.", "r2SCAN": -5.6, "its_parts": {"from_the_sites": -7.1, "from_the_lattice": 1.5}}, "relaxation_volume_at_the_reference_from_the_cell's_pressure_r2SCAN_ang3": 3.5, "clean_fault_r2SCAN": {"energy_mJ_per_m2": 163, "expansion_along_the_normal_ang": 0.04, "volume_for_each_site_ang3": 15.34}, "perfect_crystal_r2SCAN": {"space_group": "Fm-3m (225)", "unstrained_cell_to_which_the_indices_refer": {"a_ang": 3.942, "b_ang": 3.942, "c_ang": 3.942, "alpha": 90.0, "beta": 90.0, "gamma": 90.0}, "bulk_modulus_at_fixed_shape_and_sites_GPa": 271}, "structures_r2SCAN": {"about": "The atoms are those nearest the guest, in Å from it, with z along the fault's normal.", "cell_ang": [[8.361, -4.827, 0.0], [0.0, 9.655, 0.0], [0.0, 0.0, 36.49]], "at_a_height_of_0.0_ang": ["Hf 0.000 0.000 0.000", "Pt 1.388 2.410 0.000", "Pt 2.781 -0.003 0.000", "Pt -1.393 -2.407 0.000", "Pt 1.393 -2.407 0.000", "Pt -2.781 -0.003 0.000", "Pt -1.388 2.410 0.000", "Pt -1.387 0.801 -2.275", "Pt -1.387 0.801 2.275", "Pt 0.000 -1.601 -2.275", "Pt 0.000 -1.601 2.275", "Pt 1.387 0.801 -2.275", "Pt 1.387 0.801 2.275", "Pt -2.801 -1.617 -2.303", "Pt -2.801 -1.617 2.303", "Pt 2.801 -1.617 -2.303", "Pt 2.801 -1.617 2.303", "Pt 0.000 3.234 -2.303", "Pt 0.000 3.234 2.303", "Pt 4.176 2.411 0.000", "Pt 0.000 -4.821 0.000", "Pt -4.176 2.411 0.000", "Pt -1.393 -0.804 -4.559", "Pt -1.393 -0.804 4.559", "Pt 0.000 1.608 -4.559", "Pt 0.000 1.608 4.559", "Pt 1.393 -0.804 -4.559", "Pt 1.393 -0.804 4.559", "Pt 4.173 0.797 -2.307", "Pt 4.173 0.797 2.307"], "at_the_reference": ["Hf 0.000 0.000 0.000", "Pt 1.387 2.403 0.000", "Pt 2.774 0.000 0.000", "Pt -1.387 -2.403 0.000", "Pt 1.387 -2.403 0.000", "Pt -2.774 0.000 0.000", "Pt -1.387 2.403 0.000", "Pt 1.387 0.801 -2.266", "Pt -1.387 -0.801 2.266", "Pt 1.387 -0.801 2.266", "Pt 0.000 -1.602 -2.266", "Pt 0.000 1.602 2.266", "Pt -1.387 0.801 -2.266", "Pt 2.803 1.618 2.282", "Pt -2.803 -1.618 -2.282", "Pt 0.000 -3.236 2.282", "Pt 2.803 -1.618 -2.282", "Pt -2.803 1.618 2.282", "Pt 0.000 3.236 -2.282", "Pt -4.172 -0.796 2.278", "Pt 2.775 3.215 -2.278", "Pt -2.775 -3.215 2.278", "Pt 4.172 0.796 -2.278", "Pt -1.397 -4.010 -2.278", "Pt 2.775 -3.215 2.278", "Pt 1.397 -4.010 -2.278", "Pt 4.172 -0.796 2.278", "Pt -4.172 0.796 -2.278", "Pt -1.397 4.010 2.278", "Pt -2.775 3.215 -2.278"]}, "run_times": ["r²SCAN relaxation of the perfect crystal, in the DFT code (1 atoms): 16 s on 8 vCPUs (AMD EPYC).", "r²SCAN relaxation of a fault, with single points of it and of the perfect crystal, in the DFT code, in which at least one calculation stopped for want of memory (16 atoms): 1,510 s on 16 vCPUs (Intel Xeon).", "a search of a guest's sites and forms on the learned potential PET-MAD (192 atoms): 65 s on 16 vCPUs (AMD EPYC).", "r²SCAN runs of the wide cell without a guest, in the DFT code (192 atoms): 192 s on 16 vCPUs (AMD EPYC 9755).", "r²SCAN runs of the wide cell without a guest, in the DFT code (192 atoms): 38 s on one H100.", "r²SCAN relaxation and single point of a guest at one site, in the DFT code, 2 runs (192 atoms): 94 to 114 s each on one H100.", "r²SCAN relaxation and single point of a guest at one site, in the DFT code, 3 runs (192 atoms): 2,163 to 2,968 s each on 32 vCPUs (AMD EPYC, AMD EPYC 9755).", "PBEsol search for the perfect crystal's volume, in the DFT code (1 atoms): 5 s on 8 vCPUs (AMD EPYC).", "PBEsol single points on r²SCAN's structures, in the DFT code, 3 runs (192 atoms): 640 to 1,010 s each on 16 vCPUs (AMD EPYC 9755, Intel Xeon 6975P-C).", "RPBE search for the perfect crystal's volume, in the DFT code (1 atoms): 5 s on 8 vCPUs (AMD EPYC).", "RPBE single points on r²SCAN's structures, in the DFT code, 3 runs (192 atoms): 943 to 1,139 s each on 16 vCPUs (AMD EPYC 9755, Intel Xeon Platinum 8488C)."]}